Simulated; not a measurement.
{"formula": "Nb6Co16Si7", "space_group": "Fm-3m", "property": "surface energy and work function", "of": {"face": "(1 0 0)", "terminations": ["4 Co, with 4 Co at 0.59 Å and Nb at 0.96 Å beneath it as cut", "Nb4Si3, with 4 Co at 1.32 Å beneath it as cut"]}, "method": {"name": "r²SCAN on a slab", "program": "dft", "known_error": "In our r²SCAN tests on four faces of Fe and Ni, work functions were 0.25 to 1.0 eV too low, and Fe's mean surface energy matched measurement; other magnets' are untested."}, "notes": ["The slab was started in the crystal's magnetic order, and no other was tried at the face.", "The surface stress is rough: in our test on one face of a metal, it went from 0.8 to 1.9 N/m with the mesh and the thickness.", "The moments are sizes, for each element's outermost atoms, however deep those lie. Each is within a sphere whose radius is about 0.4 of its atom's shortest bond, so a change in that bond at the face changes the value by that alone.", "The cut breaks 25.7 Nb–Co (2.72 to 2.73 Å), 19.3 Co–Si (2.28 to 2.46 Å), 6.4 Co–Co (2.65 Å), 6.4 Nb–Nb (3.23 Å) and 6.4 Nb–Si (2.84 Å) bonds per nm², for the two new faces together.", "The slab's two sides differ, so its energy and stress are their means, and any pair of numbers is in the order of the terminations.", "The slab is bare and stoichiometric. A learned potential (PET-OMat) chose its cut and starting positions, from which r²SCAN relaxed it, with its middle held. A reconstruction may have been missed, and no other thickness was tried.", "The remaining notes are on the crystal's structure and ground state.", "r²SCAN can give a metal moments that are too large, or that the real one lacks, and can choose the wrong order."], "values": {"mean_surface_energy_J_per_m2": 2.77, "work_function_eV": [4.36, 4.05], "mean_tensile_surface_stress_averaged_over_directions_N_per_m": 2.3, "outer_atoms_move_out_from_slab_middle_A": [{"Co": -0.06}, {"Nb": -0.14, "Si": {"least": -0.02, "greatest": 0.13}}], "moment_within_spheres_of_topmost_atoms_μB": [{"Co": 1.84}, {"Co": 1.15}], "their_moment_within_spheres_in_the_crystal_μB": [{"Co": 0.94}, {"Co": 0.94}]}, "structure": {"cell": {"a": 11.165}, "sites": [["Nb", "24e", 0.2952, 0, 0], ["Co", "32f", 0.1185, 0.1185, 0.1185], ["Co", "32f", 0.3289, 0.3289, 0.3289], ["Si", "4a", 0, 0, 0], ["Si", "24d", 0, 0.25, 0.25]], "relaxed_in": "r²SCAN", "starting_structure": "a calculated one from the Materials Project", "slab": {"atoms": 58, "thickness_A": 11.2, "surface_cell": {"a": 7.89, "b": 7.89, "gamma": 90.0}}}, "ground_state": {"method": "r²SCAN", "program": "dft", "energy_above_hull_meV_per_atom": 0, "magnetic_order": "antiferromagnetic"}, "notes_on_the_results": {"notes": ["Another cut of this face gives 3.02 J/m², as the mean of its two sides.", "Another cut of this face gives 2.97 J/m²."]}, "run_times": {"this_property": ["The learned potential PET-OMat, first guess at the structure, which DFT may not use (29 atoms): 9 s on 4 vCPUs (AMD EPYC).", "The learned potential PET-OMat, screening and relaxations of candidate slabs, 3 runs (at most 96 atoms): from 43 s (1 face) to 1.8 min (3 faces) on 16 vCPUs, summing to 4.0 min.", "r²SCAN relaxation in a fixed cell, 6 runs (spin-polarised, cell with vacuum): from 3.2 min (58 atoms, 25 k-points, 6 steps) to 19 min (87 atoms, 20 k-points, 8 steps) on 16 vCPUs (AMD EPYC), summing to 39 min.", "r²SCAN single point, 9 runs (spin-polarised): from 2.1 min (58 atoms, 49 k-points, cell with vacuum) to 6.3 min (87 atoms, 35 k-points, cell with vacuum) on 16 vCPUs (AMD EPYC), summing to 35 min.", "Together these used 21 vCPU-hours.", "These runs were for 6 cuts of its faces together."]}}